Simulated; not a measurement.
{"formula": "BaTi2F10", "space_group": "C2/c", "property": "point defect", "of": {"defect": "Ti vacancy"}, "method": {"name": "r²SCAN supercell at one k-point, searched from several starting structures in PBEsol, corrected for its size, and set against HSE06's band edges", "program": "VASP 6.6.1, with our DFT code for the band edges and the permittivity, and pydefect 0.10.1 for the correction"}, "notes": ["Charges from +2 to −4 were calculated, in a supercell of 78 atoms whose images lie 10.9 Å apart. There, at one mean-value k-point, away from Γ, VASP relaxed 57 defect structures with PBEsol, and then, with r²SCAN, the best at each charge that the defect held. A relaxation stops, often at its first step in the second functional, once it is predicted to gain under 4 meV more in the first or 8 meV in the second, and that gain is counted. One that runs out of steps may have up to 50 meV left. The size correction (after Kumagai and Oba) uses a static permittivity of 9.0 to 12.4 by axis.", "Only the nearest neighbours are listed, so longer bonds may be left out.", "The remaining notes are on the crystal's structure and ground state.", "The gap of a halide in r²SCAN is typically 25 to 35% too narrow, by our tests."], "caution": "Some of these results are doubtful; see the notes after them.", "values": {"stable_charges": null, "transition_levels": null, "formation_energy_with_fermi_level_at_valence_band_top_eV": null, "formation_energy_with_fermi_level_in_mid_gap_eV": null}, "structure": {"cell": {"a": 6.016, "b": 14.763, "c": 8.387, "beta": 107.08}, "sites": [["Ba", "4e", 0, 0.0763, 0.25], ["Ti", "8f", 0.1936, 0.343, 0.1061], ["F", "4e", 0, 0.294, 0.25], ["F", "4e", 0, 0.8026, 0.25], ["F", "8f", 0.0814, 0.3607, 0.552], ["F", "8f", 0.1621, 0.208, 0.0757], ["F", "8f", 0.1835, 0.059, 0.9854], ["F", "8f", 0.2258, 0.4294, 0.2674]], "relaxed_in": "r²SCAN", "starting_structure": "a guess, made by putting other elements into another crystal's structure, and relaxing or resizing it with learned potentials"}, "ground_state": {"method": "r²SCAN", "program": "our DFT code", "energy_above_hull_meV_per_atom": 32, "magnetic_order": "none"}, "notes_on_the_results": {"notes": ["The band edges are HSE06's, by our DFT code, 6.2 eV apart. Aligned by the mean electrostatic potential, HSE06's valence-band top lies 1.04 eV below r²SCAN's, and its conduction-band bottom 0.63 eV above r²SCAN's, whose gap is 4.53 eV with the supercell's settings. Unless it is said below, a deep level stays put while those edges move, so its depth changes by that edge's shift.", "The defect's levels aren't settled, since at a charge of +2, +1, −2 and −4 the whole cell rearranged. Started from the same rearrangement, the perfect supercell gains nothing that matters in PBEsol, so the rearrangement is the defect's own, and reaches too far for this cell.", "The study goes on without counting those runs of the defect, so none of the numbers below is settled. That leaves no calculated state at a charge of +1 and −4, though one there may be stable. It may lie far lower, so any formation energy below may be far too high, and any charge beyond those that were calculated is a guess. As the Fermi level rises through the gap, the defect's charge goes from 0 to −1, then −2. (0/−1) isn't settled: it comes out 2.27 eV above the valence-band top and 3.94 eV below the conduction-band bottom, but would move towards the trapped hole's level by as much as that one is too deep. The crossing (0/−2) doesn't depend on that, and lies 2.60 eV above the valence-band top. (−1/−2) lies 2.93 eV above the valence-band top and 3.27 eV below the conduction-band bottom: its hole traps itself on a pair of F that were 1.80 Å apart. That comes from the closed shell's own orbital, counted from the band edge, which avoids the self-interaction that spreads such a carrier. This level moves with that edge, so HSE06's shift is no part of its depth.", "At a charge of −2, one F atom nearby moves 2.4 Å, and then has 1 F at 1.80 Å, while one other F atom moves 1.5 Å, and two F have formed a bond of 1.62 Å. At a charge of 0, one F atom nearby moves 2.3 Å, and then has 1 F at 1.42 Å, while 2 other F atoms move 1.3 to 1.8 Å, and 4 atoms have between them formed 2 F–F bonds of 1.43 Å. At a charge of −1 the defect has the trapped hole. It is shared by two F, which close from 1.80 to 1.60 Å and hold 36% and 33% of its orbital.", "Formation energy, not settled: 4.23 eV with the Fermi level in mid-gap (5.24 eV at the valence-band top and −1.97 eV at the conduction-band bottom), under the conditions of growth that favour the defect most, with a chemical potential, counted from the element at 0 K, of −13.75 eV for Ti, in equilibrium with F₂ gas at 1000 K and 1 bar and solid TiF₄ from the Materials Project. Under the conditions that favour it least, it costs 9.69 eV more. Where the energy is below zero, the defect would form until it had moved the Fermi level. These energies put the crystal 32 meV per atom above its competing phases of other formulas, so it is taken as level with them, which narrows the chemical potentials' range or fixes them.", "At a charge of −1 the defect can capture an electron from the conduction-band bottom, which frees 3.27 eV. Its luminescence isn't settled, since its levels aren't, so these numbers are only for information. The atoms then move, by 6.0 amu^½ Å in mass-weighted distance, and give 2.16 eV to phonons, so the emission peaks at 1.12 eV. Of that relaxation, 0.50 eV is the correction for the cell's size, mostly for the ions' polarisation beyond it. The motion and its forces are only those within the cell. By the forces that set off that motion, the phonons' mean energy is 56 meV, and so the Huang–Rhys factor is 38. That makes the band 0.82 eV wide at half its height in the cold, and 0.92 eV at 300 K. The two states' parabolas cross 0.15 eV up, which is the classical barrier to capture without light. Any error in HSE06's gap passes into these energies.", "At a charge of +2, +1, 0, −1, −2 and −4 at least one starting structure didn't settle, or rearranged the whole cell, and is left out. At a charge of −2 or above, the vacancy's holes can bond the anions around it in many ways. So further starting structures brought those anions together, or moved one towards the empty site. The most promising new structures, if any, were also relaxed in r²SCAN, and count where it finds them clearly lower. A still lower one isn't ruled out. At a charge of +2, r²SCAN's own state would be stable. It is left out, since this method can't put a further hole's energy on the same footing as the trapped first one's, so the defect may well turn positive. Not every starting structure settled in the search for a distortion that traps a hole at a charge of −2, so a lower state at a charge of −1 may have been missed.", "These further numbers aren't settled. States at a charge of +2, +1, −2 and −4 aren't counted, since the whole cell rearranged. If they are counted, then by r²SCAN's own states, at +2, +1, 0, −1, −2 and −4, without the trapped one, (+2/+1) lies 1.23 eV above the valence-band top, (+1/0) lies 1.76 eV above the valence-band top, (0/−2) lies 2.47 eV above the valence-band top and (−2/−4) lies 1.87 eV below the conduction-band bottom. The formation energy in mid-gap is then 3.97 eV, under the conditions of growth that favour the defect most. At a charge of −1 the search for a trapped hole found one that is bound by 3.15 eV, but its level reached the gap's other edge, where this method can't follow it. The distortion that traps the hole costs 2.12 eV, so that its light would peak at 0.92 eV."], "on_the_method": {"known_error": "This sort of defect wasn't checked systematically, but donors' levels deeper than 0.1 eV were 0.4 eV from measured ones on average, and anion vacancies' 0.6 eV; formation energies were 0.5 eV off for Schottky and Frenkel pairs, nearly all in halides, and a like calculation of neutral oxygen vacancies was 0.8 eV off."}}, "run_times": {"this_property": ["Our DFT code, r²SCAN single point (26 atoms, 40 k-points): 16 s on 4 vCPUs (Intel Xeon).", "Our DFT code, HSE06 single point with band energies (26 atoms, 20 k-points, bands at 2 k-points): 2.2 min on 16 vCPUs (Intel Xeon).", "Our DFT code, r²SCAN single point with band energies (26 atoms, 60 k-points, bands at 4 k-points): 6 s on 16 vCPUs (AMD EPYC).", "Our DFT code, r²SCAN DFPT Γ-point phonons, permittivity and Born charges with their ground state (26 atoms, 40 k-points, further k-points of its own for the field's response): 66 s on 16 vCPUs (AMD EPYC).", "pydefect, finite-size charge corrections, 52 runs: 1 to 4 s each on 4 vCPUs (AMD EPYC), summing to 2.0 min.", "Its runs, timed or not, include those on the perfect crystal, and any on an element, but not those behind its hull of competing phases."]}}